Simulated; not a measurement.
{"molecule": "Ru(allyl)(CO)3", "what": "The cross section and rate for the ionisation of (allyl)tricarbonylruthenium by electrons, with its polarisability, in the gas", "formula": "C6H5O3Ru", "ligands": {"allyl": "allyl", "CO": "carbonyl"}, "about": "Each species is calculated as one molecule in vacuum, in its lowest form found. Molecules are chosen to fill series, and some have never been made.", "series": ["The ions of M(allyl)(CO)3, in the gas", "The ions of Ru(CO)3X, in the gas", "The ions of Ru(allyl)(CO)ₙ, in the gas"], "method": {"structure": "The lowest form found of the neutral, a doublet, from starts that the learned potential OrbMol-v2 proposed. It was relaxed in ωB97X-D3(BJ), in PySCF.", "cross_section": "The binary-encounter-Bethe (BEB) model of Kim and Rudd (Phys. Rev. A 50, 3954), a formula with no fitted constant, on the binding and kinetic energies of Hartree–Fock orbitals from PySCF 2.15.1. Those are in def2-TZVP. The level with the largest share (97%) of the orbital that ωB97X-D3(BJ)'s ion lacks is moved to ωB97M-V's vertical ionisation energy, as is any that lies above that, and the others keep Hartree–Fock's energies, which are often too deep. The rates depend strongly on those levels, so they're rougher than the peak. It's the total over all the ions that a collision gives, but leaves out excitation followed by autoionisation. Orbitals of like energies are listed together. Atoms beyond Ne have that basis uncontracted, and SBKJC core potentials, after Huo and Kim (Chem. Phys. Lett. 319, 576). Ionisation from those cores is left out.", "on_G₀W₀'s_levels": "The same sum, on ωB97X-D3(BJ)'s orbitals in that basis, with their binding energies from PySCF's G₀W₀ (density-fitted, by analytic continuation), and with no level moved. Each estimates a band of the photoelectron spectrum, without spin–orbit coupling, though beyond about 20 eV a real band often breaks up into satellites. Levels that DFT puts deeper than 40 eV only keep DFT's energies, and are marked so. A level's make-up is Löwdin's, in the free atoms' orbitals. Each spin has levels of its own, which only roughly stand for the ion's multiplets.", "dipole_and_polarisability": "ωB97M-V without its VV10 term, in PySCF, with all electrons in x2c-TZVPPall and diffuse functions. The polarisability is the electronic part alone, from the dipole in small static fields."}, "checks_against_measurements": ["On 1 measured peak cross section of a transition metal's compound, BEB on Hartree–Fock's levels is off by 0.30 Å² (2.0%), but that is too few to judge. BEB on G₀W₀'s levels is off by 9.7%.", "The rates, and the cross sections away from the peak, aren't checked.", "On 23 measured first photoelectron bands of transition metals' compounds (mostly closed shells), G₀W₀ is off by a mean of 0.25 eV (2.6%) and at most 0.7 eV, which passes the limit of 5% that was set beforehand. Their deeper levels aren't checked.", "On 16 measured polarisabilities (of hydrides, halides, three metallocenes and OsO4), ωB97M-V is off by a mean of 0.31 Å³ (3.6%), which passes the limit of 6% that was set beforehand, as do its trends. It had no case like this one, so this counts as unchecked."], "vertical_ionisation_energy_eV": {"ωB97M-V": 7.27, "PBE0-D3(BJ)": 7.42, "r²SCAN-D4": 7.49, "B2GP-PLYP-D3(BJ)": 7.49}, "Hartree–Fock_orbitals_[binding_eV,kinetic_eV,electrons]": [[8.4, 50.7, 1, "moved to the ionisation energy"], [9.4, 36.2, 1], [9.6, 34.3, 1], [10.4, 53.3, 2], [11.0, 62.1, 2], [11.5, 62.4, 2], [12.5, 36.4, 2], [14.7, 32.3, 4], [16.4, 32.9, 2], [17.2, 53.2, 7], [17.6, 50.7, 7], [18.0, 48.1, 4], [18.3, 30.7, 1], [18.4, 35.2, 1], [21.1, 33.9, 2], [21.9, 67.9, 6], [25.3, 37.8, 2], [29.8, 39.5, 2], [41.0, 77.5, 6], [59.8, 59.6, 3], [61.3, 59.6, 3], [87.9, 37.2, 2], [308.0, 436.1, 12], [562.0, 794.4, 6]], "BEB_cross_section_Å²": {"8 eV": 0.0735, "10 eV": 0.352, "12 eV": 1.07, "15 eV": 2.55, "20 eV": 5.77, "30 eV": 11.9, "50 eV": 17.5, "70 eV": 19.2, "100 eV": 19.4, "200 eV": 16.2, "500 eV": 9.89, "1000 eV": 6.1}, "its_peak": {"eV": 86, "Å²": 19.5}, "BEB_rate_coefficient_for_Maxwellian_electrons_m³_per_s": {"kT = 2 eV": {"value": 6e-16, "with_the_methods'_highest_and_lowest_ionisation_energies": [5.6e-16, 6e-16]}, "kT = 3 eV": {"value": 3.9e-15, "with_the_methods'_highest_and_lowest_ionisation_energies": [3.8e-15, 3.9e-15]}, "kT = 5 eV": {"value": 2.3e-14, "with_the_methods'_highest_and_lowest_ionisation_energies": [2.3e-14, 2.3e-14]}, "kT = 10 eV": {"value": 1.2e-13, "with_the_methods'_highest_and_lowest_ionisation_energies": [1.2e-13, 1.2e-13]}}, "on_G₀W₀'s_levels": {"G₀W₀_levels_[binding_eV,kinetic_eV,electrons,make-up]": [[7.3, 52.5, 1, "42% Ru 4d, 25% C 2p"], [9.0, 56.0, 1, "58% Ru 4d, 22% C 2p"], [9.2, 41.6, 2, "58% C 2p, 24% Ru 4d"], [9.3, 57.1, 2, "63% Ru 4d, 20% C 2p"], [9.3, 62.4, 1, "78% Ru 4d"], [9.6, 61.4, 2, "75% Ru 4d"], [11.7, 35.5, 2, "71% C 2p"], [13.6, 33.8, 4, "61% C 2p, 29% H 1s"], [15.0, 33.9, 2, "66% C 2p, 23% H 1s"], [15.4, 54.2, 10, "52% O 2p, 27% C 2p"], [15.7, 51.3, 5, "46% O 2p, 31% C 2p"], [15.9, 49.9, 3, "53% O 2p, 35% C 2p"], [16.6, 29.9, 2, "60% C 2p, 24% H 1s"], [18.7, 68.5, 4, "48% O 2p, 22% C 2s"], [18.9, 49.1, 4, "26% C 2s, 22% C 2p"], [22.0, 38.9, 2, "48% C 2s, 24% C 2p"], [25.5, 40.3, 2, "66% C 2s"], [34.6, 78.6, 6, "58% O 2s"], [53.7, 60.0, 6, "98% Ru 4p", "DFT's"], [77.1, 37.4, 2, "93% Ru 4s", "DFT's"], [281.7, 435.4, 12, "99% C 1s", "DFT's"], [525.2, 793.7, 6, "100% O 1s", "DFT's"]], "BEB_cross_section_Å²": {"8 eV": 0.0693, "10 eV": 0.574, "12 eV": 1.7, "15 eV": 3.58, "20 eV": 8.12, "30 eV": 15.3, "50 eV": 21.3, "70 eV": 23.0, "100 eV": 22.9, "200 eV": 18.8, "500 eV": 11.4, "1000 eV": 6.98}, "its_peak": {"eV": 81, "Å²": 23.2}, "BEB_rate_coefficient_for_Maxwellian_electrons_m³_per_s": {"kT = 2 eV": 8.7e-16, "kT = 3 eV": 5.6e-15, "kT = 5 eV": 3.2e-14, "kT = 10 eV": 1.6e-13}, "agreement": "Its first level, at 7.29 eV, is within 1% of ωB97M-V's vertical ionisation energy. Its peak is 19% above that on Hartree–Fock's levels, and its rate at kT = 3 eV is 44% above theirs."}, "in_ωB97M-V": {"dipole_moment_D": 2.06, "mean_polarisability_Å³": 17.6}, "atoms_in_ωB97X-D3(BJ)_Å": "Ru 0.000 0.000 0.000; C 1.937 1.088 -0.257; C 2.137 -0.160 0.381; C 1.752 -1.366 -0.255; H 2.102 1.176 -1.335; H 2.119 2.001 0.315; H 2.319 -0.173 1.463; H 1.903 -1.481 -1.332; H 1.796 -2.294 0.320; C -0.410 0.033 -1.871; O -0.674 0.051 -2.983; C -1.061 1.533 0.478; O -1.677 2.465 0.719; C -1.283 -1.356 0.466; O -2.036 -2.186 0.695", "run_times": ["ωB97X-D3(BJ) relaxations of a neutral species, with its vibrations, and its single points in four functionals and with spin–orbit coupling, and its ions at that structure, its Hartree–Fock orbitals and its dipole in small fields, in PySCF (15 atoms): 2,478 s on 8 vCPUs (AMD EPYC).", "ωB97X-D3(BJ) single points of a neutral and its cation, with the neutral's Hartree–Fock orbitals and G0W0 levels, in PySCF (15 atoms): 336 s on 8 vCPUs (AMD EPYC)."]}